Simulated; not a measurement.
{"formula": "Mg2CdZnSe4", "space_group": "I-42m", "property": "point defect", "of": {"defect": "In on Cd's site"}, "method": {"name": "HSE06 supercell at one k-point, with the atoms held where r²SCAN+rVV10 left them after a search in PBEsol, and corrected for its size", "program": "VASP 6.6.1, with our DFT code for the band gap and the permittivities, and pydefect 0.10.1 for the correction", "known_error": "Twenty donors' levels were 0.13 eV from measured ones on average, but the eight deeper than 0.1 eV were 0.3 off and the worst 1.2."}, "notes": ["Charges from +1 to −1 were calculated, in a supercell of 48 atoms whose images lie 11.0 Å apart. There, at one mean-value k-point, away from Γ, VASP relaxed ten defect structures with PBEsol, and then, with r²SCAN+rVV10, the best at each charge that the defect held. A relaxation stops, often at its first step in the second functional, once it is predicted to gain under 4 meV more in the first or 8 meV in the second, and that gain is counted. One that runs out of steps may have up to 50 meV left. The size correction (after Kumagai and Oba) uses a static permittivity of 7.9 to 8.1 by axis.", "Only the nearest neighbours are listed, so longer bonds may be left out.", "The remaining notes are on the crystal's structure and ground state.", "The gap in r²SCAN+rVV10 is typically 20 to 30% too narrow, by our tests."], "caution": "Some of these results are doubtful; see the notes after them.", "values": {"host_band_gap_eV": 2.71, "stable_charges": [1, 0], "further_charges_may_be_stable": true, "transition_levels": [{"charges": "+1/0", "above_valence_band_eV": null, "below_conduction_band_eV": null}]}, "structure": {"cell": {"a": 5.918, "c": 11.706}, "sites": [["Mg", "4d", 0, 0.5, 0.25], ["Cd", "2a", 0, 0, 0], ["Zn", "2b", 0, 0, 0.5], ["Se", "8i", 0.2359, 0.2359, 0.3755]], "relaxed_in": "r²SCAN+rVV10", "starting_structure": "a calculated one from the Alexandria database"}, "ground_state": {"method": "r²SCAN+rVV10", "program": "our DFT code", "energy_above_hull_meV_per_atom": 20, "magnetic_order": "none"}, "notes_on_the_results": {"notes": ["VASP then ran HSE06 on four of the defect's structures and on the perfect cell, with the atoms held. Those are the states that were stable in r²SCAN or might become so, and the hybrid hasn't tested any other charge. The valence-band top is the perfect cell's highest level, moved by r²SCAN's step from its k-point to the true top, and the gap of 2.7 eV is HSE06's by our DFT code.", "As the Fermi level rises through the gap, the defect's charge goes from +1 to 0. (+1/0) isn't settled: at a charge of 0, the study in r²SCAN, with self-interaction taken out, traps its electron, and the hybrid binds it less than that study does, and by under 0.6 eV if at all, on a structure from that study. It isn't known whether the defect can turn negative.", "Counting from the valence-band top, the study from r²SCAN+rVV10's energies, in the same gap, has (+1/0) at 2.25 eV. That study's energy at a charge of 0 isn't plain r²SCAN's, whose self-interaction tends to spread a carrier. The trapped electron's energy is taken from its orbital, as calculated in the same structure without that carrier. Not all of that study's levels are settled.", "At a charge of +1, it has 4 Se at 2.59 Å, where Cd had 4 Se at 2.65 Å.", "With self-interaction taken out, the study in r²SCAN traps an electron 0.47 eV from the conduction-band bottom, at a charge of 0. Methods can differ by half an eV or more on such a carrier, even on one structure.", "These further numbers aren't settled. A state at a charge of 0 isn't counted, since a carrier is bound less than in r²SCAN with its self-interaction taken out. If it is counted, then by HSE06's own states, at +1, 0 and −1, (+1/0) lies 0.03 eV below the conduction-band bottom.", "No starting structure put a second electron into the first one's distortion, so a state with two may lie lower than any here, which would deepen its level or add one.", "HSE06 often makes so wide a gap too narrow, by a few tenths of an eV or, in the widest, by over 2 eV, so levels may lie further from one edge or both than is given, and one just inside the true gap may be missed."]}, "run_times": {"this_property": ["Our DFT code, r²SCAN single point, 2 runs (8 atoms): 6 s (75 k-points) and 11 s (200 k-points) on 4 vCPUs.", "Our DFT code, r²SCAN single point with band energies, 3 runs (8 atoms): from 5 s (75 k-points, bands at 3 k-points) to 17 s (75 k-points, bands at 49 k-points) on 4 vCPUs, summing to 30 s.", "Our DFT code, HSE06 single point (8 atoms, 75 k-points): 55 s on 16 vCPUs (AMD EPYC).", "Our DFT code, r²SCAN DFPT Γ-point phonons, permittivity and Born charges with their ground state (8 atoms, 75 k-points, further k-points of its own for the field's response): 23 s on 16 vCPUs (AMD EPYC).", "pydefect, finite-size charge corrections, 15 runs: 2 to 4 s each on 4 vCPUs (AMD EPYC), summing to 43 s.", "Its runs, timed or not, include those on the perfect crystal, and the semilocal search for the defect's structures."]}}